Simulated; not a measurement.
{"formula": "CdAsP", "space_group": "I2_12_12_1", "property": "self-trapping of a carrier as a small polaron", "of": {"carrier": "hole"}, "method": {"name": "r²SCAN supercell at one k-point, searched from several distortions in PBEsol, with the carrier's self-interaction avoided by taking its energy from an orbital of the distorted, neutral cell and its forces from a run with a twentieth of it", "program": "VASP 6.6.1, with our DFT code for the permittivities", "known_error": "In 34 cases in oxides and halides, of which only three were free holes, it agreed with measurement on whether a carrier traps itself."}, "structure": {"cell": {"a": 4.594, "b": 7.627, "c": 8.175}, "sites": [["Cd", "4a", 0.1351, 0, 0.25], ["As", "4b", 0.25, 0.5579, 0], ["P", "4c", 0, 0.25, 0.6711]], "relaxed_in": "r²SCAN", "starting_structure": "a calculated one from the Materials Project"}, "values": {"trapping_energy_eV": 0.0}, "ground_state": {"method": "r²SCAN", "program": "our DFT code", "energy_above_hull_meV_per_atom": 30, "magnetic_order": "none"}, "notes_on_the_results": {"notes": ["The supercell has 48 atoms, and its images lie 11.2 Å apart. In that cell, at one mean-value k-point, away from Γ, VASP relaxed three starting distortions with PBEsol, in which none bound the hole, and then the likeliest of them with r²SCAN. In r²SCAN, at that k-point, the undistorted cell's highest filled orbital is 44% on As, 31% on P and 26% on Cd, counting only what lies within spheres about the atoms.", "No self-trapped hole was found. From the likeliest starting structure it spread too far to count as localised in both functionals, even when the forces that it exerts on the atoms were artificially increased. So the trapping energy is given as 0. A large polaron, wider than the cell, isn't ruled out.", "A starting distortion around a single atom was calculated for P, As and Cd. The valence-band top is mixed with Cd's 4d levels, which r²SCAN puts too high. That favours a free hole, so a hole that would trap itself may have been missed.", "The remaining notes are on the crystal's structure and ground state.", "At its size, the gap in r²SCAN is typically 20 to 40% too narrow, by our tests, and can be under half the real one."]}, "run_times": {"this_property": ["Our DFT code, r²SCAN single point (6 atoms, 75 k-points): 4 s on 4 vCPUs (AMD EPYC 9R45).", "Our DFT code, r²SCAN DFPT Γ-point phonons, permittivity and Born charges with their ground state (6 atoms, 160 k-points, 640-point k-mesh for the density and further k-points of its own for the field's response): 50 s on 16 vCPUs (AMD EPYC)."]}}